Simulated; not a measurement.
{"formula": "LaYGa6", "space_group": "P4/mmm", "property": "electric field gradients and quadrupole couplings", "method": {"name": "r²SCAN", "program": "dft", "known_error": "In our tests on 74 crystals, 83 quadrupole couplings of various elements lay typically 10% from the measured ones, and within 25% four times in five, though small ones can be far off."}, "notes": ["The gradients are for atoms at rest. Vzz is the tensor's principal value of largest size. A coupling is the size of eQVzz/h, for the isotope's tabulated quadrupole moment Q (Stone, IAEA, INDC(NDS)-0833, 2021). A site's number counts its element's sites in the structure's order."], "caution": "Some of these results are doubtful; see the notes after them.", "values": {"sites": {"La": {"Vzz_1e21_V_per_m2": 2.92, "asymmetry": 0.0, "isotope": "139La", "quadrupole_coupling_size_MHz": 14.6, "highest_NQR_line_MHz": 3.12}, "Y": {"Vzz_1e21_V_per_m2": -2.01, "asymmetry": 0.0}, "Ga1": {"Vzz_1e21_V_per_m2": 6.84, "asymmetry": 0.0, "Vzz_axis": "along c", "isotope": "69Ga", "quadrupole_coupling_size_MHz": 28.3, "highest_NQR_line_MHz": 14.2}, "Ga2": {"Vzz_1e21_V_per_m2": 7.25, "asymmetry": 0.0, "Vzz_axis": "along c", "isotope": "69Ga", "quadrupole_coupling_size_MHz": 30.0, "highest_NQR_line_MHz": 15.0}, "Ga3": {"Vzz_1e21_V_per_m2": 7.23, "asymmetry": 0.01, "Vzz_axis": "at right angles to c", "isotope": "69Ga", "quadrupole_coupling_size_MHz": 29.9, "highest_NQR_line_MHz": 14.9}}}, "structure": {"cell": {"a": 4.354, "c": 8.689}, "sites": [["La", "1a", 0, 0, 0], ["Y", "1b", 0, 0, 0.5], ["Ga", "1c", 0.5, 0.5, 0], ["Ga", "1d", 0.5, 0.5, 0.5], ["Ga", "4i", 0, 0.5, 0.2593]], "relaxed_in": "r²SCAN", "starting_structure": "a guess, made by putting other elements into another crystal's structure, and relaxing or resizing it with learned potentials"}, "ground_state": {"method": "r²SCAN", "program": "dft", "energy_above_hull_meV_per_atom": 143, "magnetic_order": "none"}, "notes_on_the_results": {"notes": ["By Löwdin's projections, Ga1's p orbital along the axis of Vzz holds 0.53 electrons, and the two across it 0.66 each on average; Ga2's p orbital along the axis of Vzz holds 0.54 electrons, and the two across it 0.72 each on average; Ga3's p orbital along the axis of Vzz holds 0.54 electrons, and the two across it 0.69 each on average. These counts move charge from anions to cations, so they compare only between sites with like neighbours, and to about 0.03 electron. In our tests an imbalance of under 0.2 electron followed the gradient poorly.", "At La and Y, a coarser mesh of k-points may change the gradient by up to a quarter, or by 0.04 × 10²¹ V/m² where it is small.", "The remaining notes are on the crystal's structure and ground state.", "Another structure of this formula, one from OQMD in space group P-6m2, lies 108 meV per atom below the crystal."]}, "run_times": {"this_property": ["r²SCAN single point with electric field gradients (8 atoms, 2,366 k-points): 25 s on 16 vCPUs (Intel Xeon).", "r²SCAN single point with electric field gradients (8 atoms, 1,152 k-points): 14 s on 4 vCPUs (AMD EPYC).", "r²SCAN single point (8 atoms, 512 k-points): 63 s on 4 vCPUs (Intel Xeon).", "Together these used 12 vCPU-minutes."]}}